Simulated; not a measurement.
{"formula": "LiFePO4", "space_group": "Pnma", "property": "the band gap in LAK, TASK, mTASK or HLE17, semilocal stand-ins for a hybrid", "method": {"name": "a meta-GGA made for gaps, starting from the crystal as relaxed in r²SCAN+U (U = 2.5 eV on Fe)", "program": "VASP 6.6.1", "settings": {"functional": "LAK"}, "run_in": "LAK", "in_general": "Each meta-GGA is self-consistent on the ground state's structure and magnetic order, without spin–orbit coupling. Against measured gaps, our mean signed errors for s–p semiconductors and for insulators over 4.5 eV were: TASK +0.1 and −0.5 eV, mTASK +0.4 and +0.5, LAK −0.2 and −2.4, HLE17 −0.3 and −1.7, and r²SCAN −0.6 and −2.5. All were low for oxides with empty d shells, and TASK averaged −0.7 in oxides and fluorides. VASP gives the levels, and our own scripts find the band edges. Any check in GPAW calls Libxc through a wrapper of our own for LAK and HLE17, and makes some of its PAW files afresh."}, "values": {"band_gap_in_LAK_in_eV": 1.45, "excess_of_the_least_direct_gap_over_the_band_gap_in_LAK_in_eV": 0.04}, "structure": {"cell": {"a": 10.317, "b": 6.009, "c": 4.688}, "sites": [["Li", "4a", 0, 0, 0], ["Fe", "4c", 0.2186, 0.25, 0.4716], ["P", "4c", 0.4063, 0.25, 0.9169], ["O", "4c", 0.044, 0.25, 0.7102], ["O", "4c", 0.4051, 0.25, 0.2419], ["O", "8d", 0.1651, 0.5462, 0.2843]], "relaxed_in": "r²SCAN+U (U = 2.5 eV on Fe)", "starting_structure": "a measured one from the Crystallography Open Database"}, "notes_on_the_results": {"notes": ["Band gap in LAK, by VASP, on the structure and in the magnetic order that r²SCAN+U gave: 1.45 eV, indirect, from the zone-boundary point k = (0, 0.5, 0.5) to Γ. The least direct gap is 1.49 eV, at a point near k = (0, 0, 0.33). It has no U, but was started by a run in r²SCAN with one, in the ground state's filling of the d orbitals, and kept that filling. Here k is in the reciprocal axes of the conventional cell.", "Band gap in r²SCAN+U itself, by our DFT code in the ground state: 3.43 eV, indirect, from the zone-boundary point k = (0, 0.5, 0.5) to Γ.", "Moments within atomic spheres in LAK: Fe 3.45 μB (r²SCAN+U has 3.46)."]}, "run_times": {"this_calculation": ["VASP, LAK ground state and band-edge search, including its r²SCAN+U start (28 atoms, 36 k-points, spin-polarised): 44 min on 16 vCPUs (AMD EPYC)."]}}